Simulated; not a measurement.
{"formula": "SrMg2Ir", "space_group": "Cmcm", "property": "Bader charges", "method": {"name": "r²SCAN, with Bader's analysis of the density", "program": "our DFT code", "known_error": "In our tests on over 100 crystals, our DFT code's and VASP's mean charges of an element differed by 0.01 e in the median, and by about 0.3 e at most, in perchlorates, where our DFT code's match a calculation with all the electrons."}, "notes": ["A Bader charge is not an oxidation state: in a salt it's usually smaller, and in an alloy it also counts how the atoms share the space.", "Our own script averages the atoms' charges, and gives any maximum of the density on a bond between two like atoms of a non-metal or metalloid to those atoms.", "Electrons between the atoms, as in an electride, count as an atom's unless the density has a maximum there.", "The values leave out spin–orbit coupling."], "values": {"mean_charges_e": {"Sr": 1.26, "Mg": 1.18, "Ir": -3.63}, "mean_basin_volumes_Å3": {"Sr": 21.7, "Mg": 12.2, "Ir": 50.7}}, "structure": {"cell": {"a": 4.323, "b": 11.097, "c": 8.067}, "sites": [["Sr", "4c", 0, 0.0515, 0.25], ["Mg", "8f", 0, 0.3268, 0.0636], ["Ir", "4c", 0, 0.7678, 0.25]], "relaxed_in": "r²SCAN", "starting_structure": "a calculated one, made by putting other elements into a structure from the Materials Project or the Crystallography Open Database and relaxing it with the learned potential PET-OMat"}, "ground_state": {"method": "r²SCAN", "program": "our DFT code", "energy_above_hull_meV_per_atom": 0, "magnetic_order": "none"}, "run_times": {"this_property": ["Our DFT code, r²SCAN single point with Bader charges (8 atoms, 432 k-points): 26 s on 4 vCPUs (AMD EPYC)."]}}